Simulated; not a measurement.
{"formula": "Ag2MnGeS4", "space_group": "I-4", "property": "surface energy and band edges", "of": {"face": "(1 0 1)", "terminations": ["S, with Mn at 0.43 Å beneath it as cut", "Ag, with S at 0.74 Å beneath it as cut"]}, "method": {"name": "r²SCAN on a slab", "program": "dft"}, "notes": ["The cut breaks 8.6 Ag–S (2.54 to 2.58 Å) and 2.9 Mn–S (2.41 Å) bonds per nm², for the two new faces together.", "The slab's two sides differ, so its energy and stress are their means, and any pair of numbers is in the order of the terminations.", "The slab is bare and stoichiometric. A learned potential (PET-OMat) chose its cut.", "The remaining notes are on the crystal's structure and ground state.", "r²SCAN can choose the wrong magnetic order, or give one to a crystal that really has none."], "caution": "Some of these results are doubtful; see the notes after them.", "structure": {"cell": {"a": 5.735, "c": 10.742}, "sites": [["Ag", "2a", 0, 0, 0], ["Ag", "2c", 0, 0.5, 0.25], ["Mn", "2b", 0, 0, 0.5], ["Ge", "2d", 0, 0.5, 0.75], ["S", "8g", 0.2147, 0.2654, 0.6301]], "relaxed_in": "r²SCAN", "starting_structure": "a calculated one, made by putting other elements into a structure from the Materials Project or the Crystallography Open Database and relaxing it with the learned potential PET-OMat", "slab": {"atoms": 64, "thickness_A": 20.2, "surface_cell": {"a": 5.73, "b": 12.18, "gamma": 90.0}}}, "values": {"mean_surface_energy_J_per_m2": null, "ionisation_energy_eV": null, "electron_affinity_eV": null}, "ground_state": {"method": "r²SCAN", "program": "dft", "energy_above_hull_meV_per_atom": 0, "magnetic_order": "antiferromagnetic"}, "notes_on_the_results": {"notes": ["As cut, the slab has an electric field inside, from a polar cut or from charge that passes between its sides, and it wasn't relaxed. Another termination of this face needn't have one. Such a field tilts a slab's levels, and makes its energy depend on its thickness. So its figures are unreliable, and none is given as a value.", "The remaining notes are on the crystal's structure and ground state.", "Without a U, the gap in r²SCAN of a compound with moments on an open d shell can be several times too narrow."], "on_the_method": {"known_error": "None applies, since it gives no value."}}, "run_times": {"this_property": ["The learned potential PET-OMat, first guess at the structure, which DFT may not use (16 atoms): 9 s on 4 vCPUs (AMD EPYC).", "The learned potential PET-OMat, screening and relaxations of candidate slabs, 6 runs: from 61 s (at most 96 atoms, 1 face) to 8.6 min (at most 96 atoms, 13 faces) on 16 vCPUs, summing to 16 min.", "r²SCAN single point, 21 runs (spin-polarised): from 34 s (32 atoms, 16 k-points, cell with vacuum) to 31 min (96 atoms, 35 k-points, cell with vacuum) on 16 vCPUs, summing to 2.0 h.", "r²SCAN single point, 6 runs (16 atoms, spin-polarised): from 21 s (36 k-points) to 55 s (108 k-points) on 4 vCPUs, summing to 3.6 min.", "r²SCAN single point (48 atoms, 12 k-points, spin-polarised, cell with vacuum): 5 s on one H100 GPU.", "r²SCAN single point, 2 runs (128 atoms, 25 k-points, spin-polarised, cell with vacuum): 20 to 22 min each on 32 vCPUs (Intel Xeon).", "r²SCAN relaxation in a fixed cell, 4 runs (spin-polarised, cell with vacuum): from 60 s (48 atoms, 4 k-points, 9 steps) to 5.3 min (80 atoms, 9 k-points, 6 steps) on 16 vCPUs, summing to 10 min.", "r²SCAN single point with band energies, 2 runs (80 atoms, bands at 17 k-points, spin-polarised, cell with vacuum): 5.6 min (6 k-points) and 7.9 min (12 k-points) on 16 vCPUs (AMD EPYC).", "r²SCAN single point with band energies (16 atoms, 18 k-points, bands at 1 k-point, spin-polarised): 18 s on 4 vCPUs (AMD EPYC).", "HSE06 single point with band energies (16 atoms, 18 k-points, bands at 4 k-points, spin-polarised): 68 s on 16 vCPUs (Intel Xeon).", "HSE06 single point, 2 runs (48 atoms, 4 k-points, spin-polarised, cell with vacuum): 3.5 to 7.8 min each on 16 vCPUs.", "Together these used 69 vCPU-hours and 5 s of an H100.", "These runs were for 9 cuts of its faces together."]}}